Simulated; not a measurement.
{"formula": "CuRhO2", "space_group": "P6_3/mmc", "property": "Seebeck coefficient against doping and temperature", "of": {"carriers": "electrons"}, "method": {"name": "Boltzmann equation at a constant relaxation time, on r²SCAN's bands with spin–orbit coupling", "program": "The DFT code and BoltzTraP2 26.3.1", "known_error": "In our tests on 18 doped crystals with gaps under 1 eV in r²SCAN, it missed 76 measured coefficients by 24 μV/K in the median, and nine in ten by under 100. Our checks add no k-points between the lines that a note describes, so a value can occasionally be off by several times what they show, above all where many bands cross near an edge, as in a supercell."}, "notes": ["Each mass is that of one parabolic band with as many electrons and the same conductivity or Seebeck coefficient. Those are of the electrons alone, and count the undoped crystal's own among them.", "The values without an axis are for grains of all orientations side by side.", "While one sign of carrier conducts, the coefficient depends on how the relaxation time changes with energy, and not on its length. The second set of values has scattering in proportion to the density of states, which in doped crystals missed measurements by more, nearly always falling short, and sometimes had the wrong sign.", "Doping only moves the Fermi level in the static crystal's bands, which is crude at 10²¹ per cm³. Phonon drag and polarons are left out, and whether the crystal can be so doped or so heated isn't calculated.", "The remaining notes are on the crystal's structure and ground state.", "r²SCAN puts Cu's and Ag's filled d levels too high, so such a compound's gap is typically 0.8 to 1.5 eV too narrow, and can close."], "caution": "Some of these results are doubtful; see the notes after them.", "values": {"net_doping_per_cm3": [1e+18, 1e+19, 1e+20, 1e+21], "seebeck_coefficient_microvolt_per_K": {"300 K": [-588, -390, -201, -63], "600 K": [-679, -481, -286, -116], "900 K": [-514, -526, -338, -155]}, "seebeck_coefficient_with_scattering_by_density_of_states_microvolt_per_K": {"300 K": [-541, -344, -159, -37], "600 K": [-628, -431, -237, -75], "900 K": [-571, -477, -285, -107]}, "seebeck_coefficient_by_axis_microvolt_per_K": {"a": {"300 K": [-588, -390, -201, -63], "600 K": [-679, -481, -286, -115], "900 K": [-451, -522, -337, -153]}, "c": {"300 K": [-587, -390, null, -63], "600 K": [-679, -481, -286, -117], "900 K": [-639, -533, -339, -158]}}, "conductivity_over_relaxation_time_1e18_per_ohm_m_s": {"300 K": [0.046, 0.46, 4.5, 42], "600 K": [0.044, 0.44, 4.3, 41], "900 K": [0.09, 0.42, 4.1, 39]}, "conductivity_over_relaxation_time_by_axis_1e18_per_ohm_m_s": {"a": {"300 K": [0.044, 0.44, 4.3, 40], "600 K": [0.042, 0.42, 4.1, 39], "900 K": [0.09, 0.4, 3.9, 37]}, "c": {"300 K": [0.051, 0.5, null, 46], "600 K": [0.048, 0.48, 4.8, 45], "900 K": [0.091, 0.46, 4.5, 43]}}, "undoped_seebeck_coefficient_microvolt_per_K": {"600 K": -568, "900 K": -409}, "undoped_seebeck_coefficient_with_scattering_by_density_of_states_microvolt_per_K": {"600 K": -788, "900 K": -552}, "undoped_seebeck_coefficient_by_axis_microvolt_per_K": {"a": {"600 K": -426, "900 K": -309}, "c": {"600 K": -890, "900 K": -633}}, "undoped_conductivity_over_relaxation_time_1e18_per_ohm_m_s": {"600 K": 0.0016, "900 K": 0.07}, "undoped_conductivity_over_relaxation_time_by_axis_1e18_per_ohm_m_s": {"a": {"600 K": 0.0017, "900 K": 0.073}, "c": {"600 K": 0.0015, "900 K": 0.065}}, "undoped_carriers_of_each_sign_per_cm3": {"600 K": 3e+16, "900 K": 1.4e+18}, "fermi_level_above_the_conduction_band_bottom_eV": {"300 K": [-0.11, -0.05, 0.02, 0.16], "600 K": [-0.28, -0.16, -0.03, 0.15], "900 K": [-0.42, -0.29, -0.11, 0.12]}, "conductivity_mass_in_electron_masses": {"300 K": [0.61, 0.61, 0.62, 0.67], "600 K": [0.64, 0.65, 0.65, 0.69], "900 K": [0.68, 0.68, 0.69, 0.73]}, "seebeck_mass_in_electron_masses": {"300 K": [2.1, 2.1, 2.1, 2.2], "600 K": [2.1, 2.1, 2.1, 2.2], "900 K": [2.1, 2.1, 2.1, 2.1]}, "highest_power_factor_over_relaxation_time_1e10_W_per_m_K2_s": {"300 K": 20, "600 K": 56, "900 K": 93}, "doping_at_that_power_factor_per_cm3": {"300 K": 3e+20, "600 K": 7e+20, "900 K": 1e+21}, "seebeck_coefficient_at_that_power_factor_microvolt_per_K": {"300 K": -135, "600 K": -138, "900 K": -155}, "gap_of_these_bands_eV": 0.98}, "structure": {"cell": {"a": 3.085, "c": 11.351}, "sites": [["Cu", "2c", "1/3", "2/3", 0.25], ["Rh", "2a", 0, 0, 0], ["O", "4f", "1/3", "2/3", 0.0892]], "relaxed_in": "r²SCAN", "starting_structure": "a calculated one from the Open Quantum Materials Database"}, "ground_state": {"method": "r²SCAN", "program": "dft", "energy_above_hull_meV_per_atom": 0, "magnetic_order": "none"}, "notes_on_the_results": {"notes": ["The undoped crystal's own electrons and holes change the coefficient by 10 μV/K or more up to 10¹⁸ per cm³ at 900 K, and the second set's often at heavier doping and lower temperature too. Those values hang on the gap, and on giving electrons and holes the same relaxation time. r²SCAN usually makes a gap too narrow. HSE06 gives these bands a gap of 2.25 eV.", "The bands have a gap of 0.98 eV, against a gap of 1.00 eV without spin–orbit coupling.", "Within 0.3 eV of their bottom, the conduction bands have minima at a point near k = (0.33, 0, 0) (6 valleys). Here k is in the reciprocal axes of the conventional cell. Valleys with a barrier of under 15 meV between them count as one. Where two bands cross, the interpolation can make the crossing look like a valley.", "The sums count the calculated bands' states within 1.2 eV of the band edges, with BoltzTraP2's limit on the Fermi function's argument (fd._FD_XMAX) set to 60. For the second set, our script finds the mean squared velocity at each energy in bins of 0.005 meV, on up to eight randomly shifted k-meshes.", "BoltzTraP2 interpolated the bands from 306 k-points that symmetry leaves distinct, and misses further points near the edges by about 2 meV. The crystal's lattice planes lie up to 11.4 Å apart, so each k-point near a band edge was put on a line of 16 across the zone, at right angles to those planes. As a check, the sums were repeated with lines of half as many, and with a Fourier series that is smoother from one line to the next, each time with other random shifts. That changes the given tables of Seebeck coefficients and conductivities by 5% or less, with a coefficient's size taken as at least 86 μV/K and at most 500. Any that it changes by over 5%, or doesn't give, is null, as is an axis's coefficient wherever its conductivity is. So is any mass or power factor that rests on one, or itself changes by over 10%, or whose best doping isn't settled.", "The undoped values hang on the gap, and the coefficient above all on the assumption that electrons and holes have the same relaxation time. At 600 K they hold only for a perfect crystal, since a real one's defects can outnumber so few carriers. At 300 K so few carriers cross the gap that they aren't given.", "The highest power factor is sought among the dopings of 10¹⁷ to 10²¹ per cm³ that give the coefficient the carriers' own sign, and leave the Fermi level within 0.5 eV of the gap. At 900 K it is still rising at one of those limits."]}, "run_times": {"this_property": ["r²SCAN+SOC single point with band energies, 2 runs (8 atoms, 128 k-points): 11 s (bands at 98 k-points) and 13 s (bands at 57 k-points) on 16 vCPUs (Intel Xeon).", "r²SCAN+SOC single point with band energies (8 atoms, 128 k-points, bands at 197 k-points): 79 s on 4 vCPUs (Intel Xeon).", "BoltzTraP2, band interpolation and Boltzmann transport, 3 runs (8 atoms, 9 bands): from 21 s (170 irreducible k-points) to 34 s (306 irreducible k-points) on 4 vCPUs (AMD EPYC), summing to 76 s.", "BoltzTraP2, band interpolation and search for valleys (8 atoms, 9 bands, 115 irreducible k-points): 3 s on 4 vCPUs (AMD EPYC).", "Together these used 17 vCPU-minutes."]}}